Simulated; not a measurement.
{"formula": "Ba3AgTe2O9", "space_group": "P-3m1", "property": "electric field gradients and quadrupole couplings", "method": {"name": "r²SCAN", "program": "dft", "known_error": "In our tests on 74 crystals, 83 quadrupole couplings of various elements lay typically 10% from the measured ones, and within 25% four times in five, though small ones can be far off."}, "notes": ["The gradients are for atoms at rest. Vzz is the tensor's principal value of largest size. A coupling is the size of eQVzz/h, for the isotope's tabulated quadrupole moment Q (Stone, IAEA, INDC(NDS)-0833, 2021). A site's number counts its element's sites in the structure's order.", "Spin–orbit coupling is left out, which can move the gradients at and beside Te. In our tests it moved some heavy elements' by next to nothing, and Bi's in Bi₂Se₃ by over half."], "structure": {"cell": {"a": 5.954, "c": 7.386}, "sites": [["Ag", "1a", 0, 0, 0], ["Ba", "1b", 0, 0, 0.5], ["Ba", "2d", "1/3", "2/3", 0.1589], ["Te", "2d", "1/3", "2/3", 0.6676], ["O", "3f", 0.5, 0, 0.5], ["O", "6i", 0.1783, 0.8217, 0.8085]], "relaxed_in": "r²SCAN", "starting_structure": "a calculated one from the Alexandria database"}, "values": {"sites": {"Ag": {"Vzz_1e21_V_per_m2": -3.0, "asymmetry": 0.0}, "Ba1": {"Vzz_1e21_V_per_m2": -3.07, "asymmetry": 0.0, "isotope": "137Ba", "quadrupole_coupling_size_MHz": 17.5, "highest_NQR_line_MHz": 8.76}, "Ba2": {"Vzz_1e21_V_per_m2": 2.68, "asymmetry": 0.0, "isotope": "137Ba", "quadrupole_coupling_size_MHz": 15.3, "highest_NQR_line_MHz": 7.66}, "Te": {"Vzz_1e21_V_per_m2": -3.06, "asymmetry": 0.0}, "O1": {"Vzz_1e21_V_per_m2": 15.4, "asymmetry": 0.03, "Vzz_axis": "towards a neighbouring Te", "isotope": "17O", "quadrupole_coupling_size_MHz": 9.55, "highest_NQR_line_MHz": 2.87}, "O2": {"Vzz_1e21_V_per_m2": 12.3, "asymmetry": 0.0, "Vzz_axis": "towards a neighbouring Te", "isotope": "17O", "quadrupole_coupling_size_MHz": 7.6, "highest_NQR_line_MHz": 2.28}}}, "ground_state": {"method": "r²SCAN", "program": "dft", "energy_above_hull_meV_per_atom": 59, "magnetic_order": "none"}, "notes_on_the_results": {"notes": ["By Löwdin's projections, O1's p orbital along the axis of Vzz holds 1.42 electrons, and the two across it 1.80 each on average; O2's p orbital along the axis of Vzz holds 1.48 electrons, and the two across it 1.78 each on average. These counts move charge from anions to cations, so they compare only between sites with like neighbours, and to about 0.03 electron. In our tests such counts followed large changes of a gradient, but not always those of about 10%.", "At Ag, Ba1, Ba2 and Te, a coarser mesh of k-points may change the gradient by up to a quarter, or by 0.04 × 10²¹ V/m² where it is small."]}, "run_times": {"this_property": ["r²SCAN single point with electric field gradients, 2 runs (15 atoms): 11 s (525 k-points) and 12 s (972 k-points) on 16 vCPUs (AMD EPYC).", "r²SCAN single point (15 atoms, 525 k-points): 8 s on 16 vCPUs (AMD EPYC).", "Together these used 8.3 vCPU-minutes."]}}